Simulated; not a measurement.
{"formula": "Y4AlSbS9", "space_group": "Aea2", "property": "relaxed structure and formation energy", "method": {"name": "r²SCAN", "program": "dft", "known_error": "On compounds other than oxides and halides in our tests, it missed measured formation enthalpies by 0.06 eV per atom and volumes by 1.6% on average. Its competing phases and elements may have used any of our builds. Put on one zero, their energies agreed within 0.13 meV per atom in nine of ten, but about one magnetic run in fifty ended in another state."}, "notes": ["A learned potential took the relaxation's first steps, and DFT finished it. No distortion of lower symmetry was looked for, except any that an order of spins or orbitals brings, so the crystal may be unstable against one.", "The values with spin–orbit coupling rest on a further run, with no atom moved. All the others leave it out.", "The hull is built from a list of measured and predicted phases of these elements, in the same method. Most of those were relaxed by a learned potential and then loosely by DFT, which in a few left the potential's cell as it was.", "In our tests the cohesive energies of 22 transition metals missed by 0.4 eV per atom on average, and a compound carries its elements' errors in proportion.", "A label such as Y1 counts that element's sites, in the structure's order.", "Our list of phases has no other structure of this formula, so none was compared.", "The gap in r²SCAN is typically 20 to 30% too narrow, by our tests."], "structure": {"cell": {"a": 13.504, "b": 13.863, "c": 14.129}, "sites": [["Y", "8b", 0.0995, 0.1719, 0], ["Y", "8b", 0.1043, 0.1095, 0.4526], ["Y", "8b", 0.1858, 0.1653, 0.7188], ["Y", "8b", 0.1887, 0.39, 0.4916], ["Al", "8b", 0.0905, 0.3945, 0.2272], ["Sb", "8b", 0.1138, 0.4202, 0.7635], ["S", "4a", 0, 0, 0.0092], ["S", "4a", 0, 0, 0.638], ["S", "8b", 0.0124, 0.1911, 0.8197], ["S", "8b", 0.0697, 0.2538, 0.5745], ["S", "8b", 0.082, 0.0942, 0.2565], ["S", "8b", 0.0992, 0.4096, 0.9363], ["S", "8b", 0.1877, 0.3011, 0.133], ["S", "8b", 0.1962, 0.4852, 0.315], ["S", "8b", 0.2447, 0.2319, 0.3869], ["S", "8b", 0.2465, 0.0579, 0.0709]], "relaxed_in": "r²SCAN", "before_relaxation": {"source": "a guess, made by putting other elements into another crystal's structure, and relaxing or resizing it with learned potentials", "space_group": "Aea2", "cell": {"a": 13.498, "b": 13.877, "c": 14.131}, "sites": [["Y", "8b", 0.0989, 0.1716, 0], ["Y", "8b", 0.104, 0.109, 0.4536], ["Y", "8b", 0.1873, 0.1642, 0.7191], ["Y", "8b", 0.189, 0.39, 0.4912], ["Al", "8b", 0.0903, 0.3938, 0.227], ["Sb", "8b", 0.1134, 0.4196, 0.7623], ["S", "4a", 0, 0, 0.0095], ["S", "4a", 0, 0, 0.6376], ["S", "8b", 0.0132, 0.1914, 0.8195], ["S", "8b", 0.0707, 0.2544, 0.5761], ["S", "8b", 0.0826, 0.0937, 0.2562], ["S", "8b", 0.0991, 0.4089, 0.9359], ["S", "8b", 0.1879, 0.3009, 0.1329], ["S", "8b", 0.196, 0.4845, 0.3147], ["S", "8b", 0.2445, 0.2312, 0.3876], ["S", "8b", 0.2461, 0.0574, 0.071]]}}, "values": {"formation_energy_eV_per_atom": -1.875, "energy_above_hull_meV_per_atom": 0, "cohesive_energy_eV_per_atom": 5.16, "band_gap_eV": 2.65, "gap_is_direct": false, "least_direct_gap_eV": 2.71, "density_g_per_cm3": 3.98, "volume_Å3_per_atom": 22.04, "magnetic_order": "none", "formation_energy_with_spin_orbit_eV_per_atom": -1.873, "band_gap_with_spin_orbit_eV": 2.61, "least_direct_gap_with_spin_orbit_eV": 2.66, "dimensions_of_bonding": 3, "is_polar": true, "nearest_neighbours_Å": {"Al–S": 2.25, "Sb–S": 2.45, "Y–S": 2.68}, "neighbours": {"Y1": "7 S (6 at 2.72 to 2.86 and 1 at 3.42 Å) [1 more S at 3.79 Å]", "Y2": "7 S (6 at 2.68 to 2.79 and 1 at 3.34 Å) [2 more S at 3.69 to 3.74 Å]", "Y3": "8 S (6 at 2.72 to 2.85 and 2 at 3.33 to 3.58 Å)", "Y4": "7 S at 2.70 to 2.98 Å [1 more S at 3.81 Å]", "Al": "4 S (1 at 2.25, 2 at 2.27 and 1 at 2.29 Å) [AlS₄ tetrahedron, angles 106 to 113°]", "Sb": "4 S (2 at 2.45, 1 at 2.65 and 1 at 2.81 Å) [SbS₄, all to one side, with angles of 81 to 160°]", "S1": "4 Y (2 at 2.74 and 2 at 2.98 Å)", "S2": "2 Al at 2.29 Å (113° apart) and 4 Y (2 at 3.34 and 2 at 3.58 Å)", "S3": "1 Al at 2.25 Å and 2 Y at 2.77 and 2.82 Å", "S4 and S9": "4 Y at 2.68 to 2.85 Å", "S5": "2 Sb at 2.45 and 2.65 Å and 2 Y at 2.79 and 3.33 Å", "S6": "1 Sb at 2.45 Å and 4 Y (3 at 2.77 to 2.98 and 1 at 3.42 Å)", "S7": "1 Al at 2.27 Å and 3 Y (1 at 2.82, 1 at 2.86 and 1 at 2.88 Å)", "S8": "1 Al at 2.27 Å, 1 Sb at 2.81 Å and 2 Y at 2.83 and 2.85 Å", "S10": "4 Y at 2.70 to 2.73 Å"}, "shortest_distances_of_other_pairs_Å": {"Y–Sb": 3.72, "Sb–Sb": 3.79, "Al–Al": 3.81, "Y–Al": 3.82, "Y–Y": 3.99}, "lowest_mixture_of_other_formulas": [{"formula": "Y3AlS6", "space_group": "Cmc2_1", "share_of_atoms": 0.667, "formation_energy_eV_per_atom": -2.131, "structure_is_by_analogy": true}, {"formula": "Sb2S3", "space_group": "Pnma", "share_of_atoms": 0.167, "formation_energy_eV_per_atom": -0.304, "structure_is_from": "the Materials Project"}, {"formula": "Y2S3", "space_group": "Ia-3", "share_of_atoms": 0.167, "formation_energy_eV_per_atom": -2.408, "structure_is_by_analogy": true}], "energy_above_that_mixture_meV_per_atom": -2}, "notes_on_the_results": {"notes": ["Through its 7 to 8 S, each Y shares faces with 1 to 2 Y, edges with 4 to 6 Y, 0 to 2 Al and 0 to 2 Sb, and corners with 3 to 6 Y, 1 to 2 Al and 0 to 1 Sb. Through its 4 S, Al shares edges with 2 Y, and corners with 7 Y, 1 Al (Al–S–Al 113°) and 1 Sb. Through its 4 S, Sb shares edges with 4 Y and 1 Sb, and corners with 2 Y and 1 Al.", "The formation energy is relative to hcp Y (ferromagnetic in r²SCAN, unlike the real metal; the moments lower that metal by about 40 meV per Y atom), fcc Al, rhombohedral Sb and orthorhombic S₈.", "The Y₂S₃ in the mixture lies 9 meV per atom below a measured form, which is in space group P2_1/m (COD 4030479).", "The relaxed crystal is itself among the listed phases, one built by analogy with a form of Y₄GaSbS₉.", "No moments survive from a start with parallel spins.", "The band gap is indirect, from a point near k = (0.36, 0.01, 0) to the zone-boundary point k = (0.5, 0, 1). The least direct gap lies at a point near k = (0.17, 0, 1). Here k is in the reciprocal axes of the conventional cell."]}, "run_times": {"relaxation_and_ground_state": ["The learned potential PET-MAD, first guess at the structure, which DFT may not use (60 atoms): 16 s on 4 vCPUs (AMD EPYC).", "r²SCAN single point, 2 runs (60 atoms): 20 s (8 k-points, spin-polarised) and 22 s (32 k-points) on 16 vCPUs (AMD EPYC).", "r²SCAN single point (60 atoms, 4 k-points): 30 s on 4 vCPUs (Intel Xeon).", "r²SCAN relaxation (60 atoms, 8 k-points, 7 steps): 23 s on 16 vCPUs (AMD EPYC).", "r²SCAN single point with band energies, 3 runs (60 atoms, 8 k-points): from 41 s (bands at 27 k-points) to 52 s (bands at 28 k-points) on 16 vCPUs, summing to 2.4 min.", "r²SCAN+SOC single point with band energies (60 atoms, 4 k-points, bands at 12 k-points): 94 s on 16 vCPUs (AMD EPYC).", "Together these used 84 vCPU-minutes."]}}